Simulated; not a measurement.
{"formula": "Y2Se3", "space_group": "C2/m", "property": "spin–orbit splittings at the band edges", "method": {"name": "r²SCAN with spin–orbit coupling", "program": "dft", "known_error": "In our tests on 11 semiconductors with no atom heavier than tellurium, r²SCAN's split-off energies were typically 5% under the measured ones (in Carrier and Wei, arXiv:cond-mat/0403409), while its gaps are usually too narrow, and its spin splittings have had only one test against measurement (Sakano et al., arXiv:1205.3005)."}, "notes": ["The bands, and so the gap, were made self-consistent with spin–orbit coupling, with no atom moved.", "The crystal has an inversion, which with time reversal keeps every level twofold, so no band's spins are split.", "Coordinates of k are in the reciprocal axes of the conventional cell.", "The remaining notes are on the crystal's structure and ground state.", "The gap in r²SCAN+rVV10 is typically 20 to 30% too narrow, by our tests."], "structure": {"cell": {"a": 7.066, "b": 12.226, "c": 6.989, "beta": 109.53}, "sites": [["Y", "2a", 0, 0, 0], ["Y", "2d", 0, 0.5, 0.5], ["Y", "4g", 0, 0.3316, 0], ["Se", "4i", 0.2584, 0, 0.7535], ["Se", "8j", 0.2491, 0.3364, 0.7547]], "relaxed_in": "r²SCAN+rVV10", "starting_structure": "a calculated one from the Alexandria database"}, "values": {"r²SCAN_gap_without_the_coupling_eV": 1.58, "r²SCAN_gap_with_the_coupling_eV": 1.46, "valence_top_at": "Γ", "conduction_bottom_at": "zone-boundary point k = (0, 1, 0)", "valence_split_off_energy_eV": 0.42, "valence_spin_splitting_meV": 0, "valence_spin_splitting_coefficient_α_eV_Å": 0, "conduction_spin_splitting_meV": 0, "conduction_spin_splitting_coefficient_α_eV_Å": 0}, "ground_state": {"method": "r²SCAN+rVV10", "program": "dft", "energy_above_hull_meV_per_atom": 0, "magnetic_order": "none"}, "notes_on_the_results": {"notes": ["Without the coupling, the valence edge at Γ has three levels within 72 meV. With it, the second pair of levels there lies 48 meV lower than the first, and the third 452 meV lower. That fits one threefold level which the crystal field has split, with a split-off energy of 424 meV, though the levels' orbitals weren't examined.", "Without the coupling, the conduction edge isn't a threefold level that lies clear of the other bands, so it gets no split-off energy."]}, "run_times": {"this_property": ["r²SCAN single point, 2 runs (10 atoms): 11 s (36 k-points) and 23 s (135 k-points) on 4 vCPUs (AMD EPYC).", "r²SCAN single point with band energies, 2 runs (10 atoms, 36 k-points): 9 s (bands at 10 k-points) and 20 s (bands at 65 k-points) on 4 vCPUs (AMD EPYC).", "r²SCAN+SOC single point with band energies (10 atoms, 36 k-points, with a search for the band edges over many further k-points): 13 s on 16 vCPUs (AMD EPYC).", "Together these used 7.7 vCPU-minutes."]}}